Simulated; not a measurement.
{"formula": "VRh3Al2", "space_group": "P4/mmm", "property": "magnetic moments under pressure", "method": {"name": "r²SCAN, from cells of slightly less and more volume with the shape and atoms relaxed, at 0 K", "program": "dft", "known_error": "In our tests of r²SCAN on three strongly magnetic metals, the net moment's fall with pressure was within 12% of the measured one in two of them, but three times too small in YFe₂, and in 29 crystals whose d ln m/d ln V was 1 or more, another meta-GGA found no magnetic order in half, and typically differed by a factor of two in the rest."}, "notes": ["The remaining notes are on the crystal's structure and ground state.", "r²SCAN can give a metal moments that are too large, or that the real one lacks, and can choose the wrong order."], "caution": "The crystal's structure or ground state is in some doubt; see the notes after the results.", "structure": {"cell": {"a": 2.882, "c": 9.668}, "sites": [["V", "1a", 0, 0, 0], ["Rh", "1d", 0.5, 0.5, 0.5], ["Rh", "2h", 0.5, 0.5, 0.1793], ["Al", "2g", 0, 0, 0.3386]], "relaxed_in": "r²SCAN", "starting_structure": "a calculated one from the Alexandria database"}, "values": {"log_moment_slope_with_log_volume": 3.4, "hydrostatic_bulk_modulus_GPa": 214}, "ground_state": {"method": "r²SCAN", "program": "dft", "energy_above_hull_meV_per_atom": 24, "magnetic_order": "antiferromagnetic"}, "notes_on_the_results": {"notes": ["With 2% less and more volume (steps of 0.02 in ln V), and the shape and atoms relaxed, in the same magnetic order, the pressure changes by +4.48 and −4.07 GPa, which is a bulk modulus of 214 GPa. Each 1% of volume changes a by 0.34% and c by 0.31%.", "The integral of the spin density's size, which is 0.25 μB per atom, changes by −6.79% when squeezed and by +6.82% when stretched, so d ln m/d ln V is 3.40.", "The remaining notes are on the crystal's structure and ground state.", "In its magnetic order, a distortion shifts atoms by up to 0.04 Å, which is averaged out in the structure that is given."]}, "run_times": {"this_property": ["r²SCAN relaxation in a fixed cell, 6 runs (24 atoms, 280 k-points, spin-polarised): from 40 s (2 steps) to 76 s (4 steps) on 16 vCPUs (AMD EPYC), summing to 5.9 min."]}}